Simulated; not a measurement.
{"formula": "TiTa5W6", "space_group": "Immm", "property": "plasma frequency and Fermi velocity", "method": {"name": "r²SCAN", "program": "The DFT code and BoltzTraP2 26.3.1", "known_error": "In our tests on 28 metals, its plasma frequencies missed the measured ones by 13% in the median and were mostly too high, most of all in the magnets Fe and FeSn, at 1.7 and 2.6 times the measured."}, "notes": ["BoltzTraP2 interpolated the bands from 3306 irreducible k-points. The sums over the Fermi surface are at 300 K, without spin–orbit coupling. The plasma frequency is Drude's, unscreened. All electrons are taken to have one mean free path λ, which isn't calculated. Correlations that make electrons heavier are left out."], "values": {"plasma_frequency_eV": 6.79, "rms_fermi_velocity_1e5_m_per_s": 5.74, "resistivity_times_mean_free_path_1e-16_ohm_m2": 6.76, "lowest_plasma_frequency_eV": 6.37, "highest_plasma_frequency_eV": 7.54, "resistivity_times_mean_free_path_along_best_axis_1e-16_ohm_m2": 5.55, "resistivity_times_mean_free_path_along_worst_axis_1e-16_ohm_m2": 7.74}, "structure": {"cell": {"a": 4.55, "b": 6.441, "c": 13.647}, "sites": [["Ti", "2a", 0, 0, 0], ["Ta", "2d", 0.5, 0, 0.5], ["Ta", "4i", 0, 0, 0.3331], ["Ta", "4j", 0.5, 0, 0.165], ["W", "4h", 0, 0.2501, 0.5], ["W", "8l", 0, 0.25, 0.1665]], "relaxed_in": "r²SCAN", "starting_structure": "a calculated one from the Alexandria database"}, "ground_state": {"method": "r²SCAN", "program": "dft", "energy_above_hull_meV_per_atom": 42, "magnetic_order": "none"}, "notes_on_the_results": {"notes": ["The plasma frequency is 7.54 eV along b, 6.39 along a and 6.37 along c, with a root mean square of 6.79. On their own k-mesh, these sums have 0.89 states per eV and atom at the Fermi level.", "The resistivity times λ is 5.55 × 10⁻¹⁶ Ω m² along b, 7.45 along c and 7.74 along a, with a harmonic mean of 6.76."]}, "run_times": {"this_property": ["r²SCAN single point with band energies, 12 runs (12 atoms, 240 k-points): from 14 s (bands at 77 k-points) to 49 s (bands at 1,102 k-points) on 16 vCPUs (AMD EPYC), summing to 5.6 min.", "BoltzTraP2, band interpolation and Boltzmann transport, 4 runs (12 atoms, 14 bands): from 15 s (77 irreducible k-points) to 25 s (1,178 irreducible k-points) on 4 vCPUs (AMD EPYC), summing to 79 s.", "BoltzTraP2, band interpolation and Boltzmann transport (12 atoms, 14 bands, 3,306 irreducible k-points): 45 s on 32 vCPUs (AMD EPYC).", "Together these used 2.0 vCPU-hours."]}}